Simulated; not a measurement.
{"formula": "C3H6F3O3SSe2", "space_group": "P-1", "property": "relaxed structure and formation energy", "method": {"name": "r²SCAN+rVV10", "program": "dft", "known_error": "On molecular and organic crystals with hydrogen in our tests, none with a Hubbard U, it put 14 formation energies 0.1 eV per atom below their measured enthalpies, and made volumes 5% too small, on average. Its competing phases and elements may have used any of our builds. Put on one zero, their energies agreed within 0.13 meV per atom in nine of ten, but about one magnetic run in fifty ended in another state."}, "notes": ["The hull is built from a list of measured and predicted phases of these elements, in the same method. Most of those were relaxed by a learned potential and then loosely by DFT, which in a few left the potential's cell as it was.", "The formation energy leaves out zero-point energy, which matters with so much hydrogen.", "The cohesive energy is relative to free atoms, and not to free molecules.", "An organic compound can lie far above the hull and still keep, since its bonds change only over high barriers.", "The groups are judged by their atoms' distances, and leave out bonds to metals.", "A label such as C1 counts that element's sites, in the structure's order.", "Our list of phases has no other structure of this formula, so none was compared."], "caution": "Some of these results are doubtful; see the notes after them.", "structure": {"cell": {"a": 7.173, "b": 7.363, "c": 9.65, "alpha": 76.43, "beta": 75.63, "gamma": 64.36}, "sites": [["C", "2i", 0.0919, 0.4931, 0.2891], ["C", "2i", 0.1732, 0.7815, 0.7989], ["C", "2i", 0.3649, 0.8337, 0.4322], ["H", "2i", 0.0741, 0.4735, 0.6979], ["H", "2i", 0.0674, 0.8585, 0.7208], ["H", "2i", 0.1178, 0.6148, 0.3161], ["H", "2i", 0.1768, 0.3464, 0.3488], ["H", "2i", 0.2564, 0.8718, 0.8056], ["H", "2i", 0.2807, 0.6289, 0.7773], ["O", "2i", 0.2622, 0.8776, 0.1833], ["O", "2i", 0.3681, 0.3101, 0.792], ["O", "2i", 0.4691, 0.0596, 0.2026], ["Se", "2i", 0.0089, 0.2351, 0.0159], ["Se", "2i", 0.2219, 0.4669, 0.0878], ["S", "2i", 0.4406, 0.8697, 0.2335], ["F", "2i", 0.206, 1.0033, 0.4749], ["F", "2i", 0.3008, 0.6801, 0.4768], ["F", "2i", 0.4753, 0.208, 0.5015]], "relaxed_in": "r²SCAN+rVV10", "before_relaxation": {"source": "a measured one from the Crystallography Open Database", "space_group": "P-1", "cell": {"a": 7.173, "b": 7.455, "c": 9.88, "alpha": 76.93, "beta": 75.71, "gamma": 64.61}, "sites": [["C", "2i", 0.0841, 0.4952, 0.2818], ["C", "2i", 0.1872, 0.7698, 0.8076], ["C", "2i", 0.3678, 0.8321, 0.4231], ["H", "2i", 0.058, 0.487, 0.716], ["H", "2i", 0.109, 0.841, 0.76], ["H", "2i", 0.119, 0.598, 0.293], ["H", "2i", 0.132, 0.403, 0.324], ["H", "2i", 0.264, 0.849, 0.839], ["H", "2i", 0.282, 0.655, 0.789], ["O", "2i", 0.2504, 0.8875, 0.1858], ["O", "2i", 0.3833, 0.2992, 0.7993], ["O", "2i", 0.4625, 0.0587, 0.204], ["Se", "2i", 0.0013, 0.244, 0.0158], ["Se", "2i", 0.2189, 0.4628, 0.0872], ["S", "2i", 0.4316, 0.8747, 0.2308], ["F", "2i", 0.2135, 0.9957, 0.4704], ["F", "2i", 0.3049, 0.6819, 0.4654], ["F", "2i", 0.4706, 0.2111, 0.5175]]}}, "values": {"formation_energy_eV_per_atom": -0.753, "energy_above_hull_meV_per_atom": 272, "cohesive_energy_eV_per_atom": 3.91, "band_gap_eV": 1.5, "gap_is_direct": true, "least_direct_gap_eV": 1.5, "density_g_per_cm3": 2.54, "volume_Å3_per_atom": 12.23, "magnetic_order": "none", "covalent_groups_of_non_metals_per_formula_unit": {"C2H6Se2": 1, "CF3O3S": 1}, "dimensions_of_bonding": 0, "is_polar": false, "nearest_neighbours_Å": {"C–H": 1.08, "C–F": 1.34, "O–S": 1.45, "C–Se": 1.95}, "neighbours": {"C1 and C2": "3 H at 1.08 to 1.09 Å and 1 Se at 1.95 Å", "C3": "3 F at 1.34 Å and 1 S at 1.85 Å", "H1, H2, H3, H4, H5 and H6": "1 C at 1.08 to 1.09 Å", "O1, O2 and O3": "1 S at 1.45 Å", "Se1 and Se2": "1 C at 1.95 Å and 1 Se at 2.28 Å (C–Se–Se 97 to 98°)", "S": "3 O at 1.45 Å and 1 C at 1.85 Å", "F1, F2 and F3": "1 C at 1.34 Å"}, "lowest_mixture_of_other_formulas": [{"formula": "(H3O)(HF)F", "space_group": "P2_1/c", "share_of_atoms": 0.583, "formation_energy_eV_per_atom": -1.46, "structure_is_from": "the Materials Project"}, {"formula": "CO2", "space_group": "Pa-3", "share_of_atoms": 0.125, "formation_energy_eV_per_atom": -1.384, "structure_is_from": "the Materials Project"}, {"formula": "C", "share_of_atoms": 0.125}, {"formula": "Se", "share_of_atoms": 0.111}, {"formula": "S", "share_of_atoms": 0.056}], "energy_above_that_mixture_meV_per_atom": 272}, "measured": ["The calculation began from the structure of COD 7004054 (Mueller et al., Dalton Transactions, 2008, doi:10.1039/b802259n).", "Measured: volume 12.73 Å³/atom (173 K, diffraction)."], "notes_on_the_results": {"notes": ["DFT reaches this structure both by itself and after a learned potential has taken the relaxation's first steps. No distortion of lower symmetry was looked for, except any that an order of spins or orbitals brings, so the crystal may be unstable against one.", "The strongest bonds, judged by their lengths, form separate C₂H₆Se₂ and CF₃SO₃ groups, and the shortest contact between those is H–O at 2.13 Å. Between atoms other than H it is O–Se at 2.86 Å.", "The formation energy is relative to graphite, H₂ molecules, O₂ molecules, trigonal Se, orthorhombic S₈ and F₂ molecules.", "The relaxed crystal is itself among the listed phases, and the Materials Project or the COD lists a sample in its space group.", "No moments survive from a start with parallel spins.", "The band gap is direct, at the zone-boundary point k = (0, 0, 0.5). The conduction bands are as low at Γ, to within 0.01 eV. Here k is in the reciprocal axes of the conventional cell.", "In our tests on crystals of molecules, so narrow a gap in r²SCAN+rVV10 was typically 25 to 40% narrower than HSE06's, which may itself be too narrow."]}, "run_times": {"relaxation_and_ground_state": ["The learned potential PET-MAD, first guess at the structure, which DFT may not use (36 atoms): 17 s on 4 vCPUs (Intel Xeon).", "r²SCAN+rVV10 single point, 2 runs (36 atoms, 24 k-points, spin-polarised): 10 to 16 s each on 16 vCPUs.", "r²SCAN+rVV10 relaxation, 5 runs (36 atoms): from 9 s (24 k-points, 2 steps) to 31 s (100 k-points, 5 steps) on 16 vCPUs (AMD EPYC), summing to 95 s.", "r²SCAN+rVV10 single point with band energies, 2 runs (36 atoms, 24 k-points): 8 s (bands at 44 k-points) and 13 s (bands at 113 k-points) on 16 vCPUs (AMD EPYC).", "Together these used 39 vCPU-minutes."]}}